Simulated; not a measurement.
{"formula": "Ca4GeSe5", "space_group": "I4", "property": "surface energy and band edges", "of": {"face": "(1 3 0)", "termination": "Ca4GeSe5, with Ca4GeSe5 at 2.94 Å beneath it as cut"}, "method": {"name": "r²SCAN+rVV10 on a slab, with HSE06 for the band edges that are marked so", "program": "dft", "known_error": "In our tests on ten faces, ionisation energies were on average 0.4 eV off in HSE06 and 0.8 in r²SCAN, and up to 1.1 and 1.7 too low (MgO), and seven faces' affinities 0.3 and 0.4 eV off on average, and up to 0.9 and 1.2; the surface energy is untested."}, "notes": ["The cut breaks 9.2 Ca–Se (2.93 to 2.98 Å) and 2.3 Ge–Se (2.91 Å) bonds per nm², for the two new faces together.", "The slab is bare and stoichiometric. A learned potential (PET-OMat) chose its cut and starting positions, from which r²SCAN+rVV10 relaxed it, with its middle held. A reconstruction may have been missed.", "The remaining notes are on the crystal's structure and ground state.", "The gap in r²SCAN+rVV10 is typically 20 to 30% too narrow, by our tests."], "caution": "Some of these results are doubtful; see the notes after them.", "structure": {"cell": {"a": 9.286, "c": 5.893}, "sites": [["Ca", "8c", 0.1008, 0.3004, 0], ["Ge", "2a", 0, 0, 0.4677], ["Se", "2a", 0, 0, 0.035], ["Se", "8c", 0.0987, 0.2963, 0.4988]], "relaxed_in": "r²SCAN+rVV10", "starting_structure": "a calculated one from the Alexandria database", "slab": {"atoms": 60, "thickness_A": 17.6, "surface_cell": {"a": 5.89, "b": 14.97, "gamma": 78.7}}}, "values": {"surface_energy_J_per_m2": 0.5, "ionisation_energy_eV": 4.72, "electron_affinity_eV": 2.34, "ionisation_energy_hse06_eV": 4.87, "electron_affinity_hse06_eV": 2.08, "gap_at_face_eV": 2.38, "tensile_surface_stress_averaged_over_directions_N_per_m": 0.8, "outer_atoms_move_out_from_slab_middle_A": {"Se": 0.02, "Ca": -0.08, "Ge": -0.2}}, "ground_state": {"method": "r²SCAN+rVV10", "program": "dft", "energy_above_hull_meV_per_atom": 36, "magnetic_order": "none"}, "notes_on_the_results": {"notes": ["The final run, on a finer mesh than the relaxation's, leaves forces of up to 0.20 eV/Å, so the moves are rough."]}, "run_times": {"this_property": ["The learned potential PET-OMat, first guess at the structure, which DFT may not use (10 atoms): 11 s on 4 vCPUs (Intel Xeon).", "The learned potential PET-OMat, screening and relaxations of candidate slabs, 3 runs (at most 128 atoms): from 62 s (1 face) to 4.9 min (14 faces) on 16 vCPUs (AMD EPYC), summing to 7.0 min.", "r²SCAN+rVV10 relaxation in a fixed cell, 10 runs (cell with vacuum): from 17 s (20 atoms, 9 k-points, 5 steps) to 79 s (60 atoms, 9 k-points, 6 steps) on 16 vCPUs, summing to 7.2 min.", "r²SCAN+rVV10 single point, 16 runs: from 13 s (20 atoms, 12 k-points, cell with vacuum) to 3.8 min (100 atoms, 8 k-points, cell with vacuum) on 16 vCPUs, summing to 12 min.", "r²SCAN+rVV10 single point, 6 runs: from 9 s (10 atoms, 48 k-points) to 27 s (40 atoms, 3 k-points, cell with vacuum) on 4 vCPUs (AMD EPYC), summing to 93 s.", "r²SCAN+rVV10 single point with band energies, 5 runs (cell with vacuum): from 1.7 min (60 atoms, 8 k-points, bands at 18 k-points) to 6.7 min (100 atoms, 8 k-points, bands at 13 k-points) on 16 vCPUs, summing to 16 min.", "r²SCAN+rVV10 single point with band energies (10 atoms, 45 k-points, bands at 1 k-point): 5 s on 4 vCPUs (AMD EPYC).", "HSE06 single point with band energies (10 atoms, 45 k-points, bands at 6 k-points): 23 s on 16 vCPUs (AMD EPYC).", "HSE06 single point, 5 runs (cell with vacuum): from 35 s (20 atoms, 6 k-points) to 2.6 min (60 atoms, 3 k-points) on 16 vCPUs, summing to 8.3 min.", "Together these used 14 vCPU-hours.", "These runs were for 5 cuts of its faces together."]}}